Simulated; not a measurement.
{"formula": "CaPd3Rh4O12", "space_group": "Im-3", "property": "optical response and colour of a metal", "method": {"name": "r²SCAN", "program": "dft", "known_error": "In our tests on 21 metals, its reflectance near 633 nm missed the measured one by 4 percentage points in the median, but by 19 to 28 in copper, TiN and AuAl₂, and in an earlier test by 38 in VN."}, "notes": ["The spectrum is that of independent particles, without local fields or spin–orbit coupling. The free electrons' damping isn't calculated, but taken as 0.1 eV. The transitions between bands are smeared by 0.1 eV, and their lifetimes, which would smooth peaks and dips, are left out.", "A reflectance is a flat surface's at normal incidence, and the colour is that of its mirror reflection in daylight. They and ε are means over polarisations. The film is free-standing and has that mean ε, and the sunlight is AM1.5G. The sphere is far smaller than the wavelength, and a value for a range is a mean over photon energy.", "These are the figures of the magnetic order that is given, and can change much with that order. The plasma energy and colour can be far off if the moments are false.", "The lowest plasmon is taken as the first energy at which ε₁ rises through zero with an ε₂ under 2, or under 5 if that zero is sharp.", "The remaining notes are on the crystal's structure and ground state.", "Without a U, r²SCAN can turn an insulating oxide or halide with moments into a metal.", "r²SCAN can give a metal moments that are too large, or that the real one lacks, and can choose the wrong order."], "structure": {"cell": {"a": 7.52}, "sites": [["Ca", "2a", 0, 0, 0], ["Pd", "6b", 0, 0.5, 0.5], ["Rh", "8c", 0.25, 0.25, 0.25], ["O", "24g", 0, 0.1751, 0.302]], "relaxed_in": "r²SCAN", "starting_structure": "a calculated one from the Alexandria database"}, "values": {"unscreened_plasma_energy_of_free_electrons_eV": 1.52, "lowest_plasmon_eV": null, "interband_onset_eV": null, "reflectance_percent": {"450 nm": 42, "550 nm": 33, "633 nm": 33, "650 nm": 33}, "permittivity_at_633_nm": {"ε1": 8.9, "ε2": 7.7}, "interband_ε2": {"0.5 eV": 26, "0.75 eV": 10, "1 eV": 4.5, "1.25 eV": 2.9, "1.5 eV": 4.4, "2 eV": 7.6, "3 eV": 9.6, "5 eV": 5.9}, "colour_CIELAB": {"L*": 65, "a*": 0, "b*": -9, "C*": 9}, "sunlight_absorbed_by_an_opaque_piece_percent": 65, "daylight_through_a_10_nm_film_percent": 43, "absorption_of_a_small_sphere_in_water_um2_per_um3": {"400 to 700 nm": 12, "700 to 1350 nm": 6.3}, "mean_interband_ε2_from_800_to_2500_nm": 7.7}, "ground_state": {"method": "r²SCAN", "program": "dft", "energy_above_hull_meV_per_atom": 73, "magnetic_order": "ferromagnetic"}, "notes_on_the_results": {"notes": ["The mean ε₁ first rises through zero at 1.00 eV, but with an ε₂ of 4.7 that is too damped to count as a plasmon. With such a loss a zero counts only if its width is under a fifth of its energy, and this one's width is 0.32 eV. The mean ε has no plasmon up to 24 eV.", "Up to 8 eV, the mean ε₂ of the transitions between bands has local peaks of 14 at 2.6 eV and 8.9 at 5.3 eV. It is already over 1 at 0.3 eV, the lowest energy that is looked at, so no onset is given.", "Between 0.5 and 5 eV, a small sphere of it in water absorbs with its most prominent peak at 0.96 eV, where its cross-section for each volume is 16 μm² per μm³ and ε is −1.3 + 5.6i. By 5 eV that cross-section has risen further, to 36. The sphere's plasmon needs ε₁ near −3.5 and a small ε₂."]}, "run_times": {"this_property": ["r²SCAN single point with independent-particle optics (20 atoms, 8×8×8 k-mesh, 215 bands, k·p interpolation between the k-points, spin-polarised): 74 s on 16 vCPUs (Intel Xeon)."]}}